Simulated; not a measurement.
{"formula": "AgOF2", "space_group": "C2", "property": "refractive index and optical absorption", "method": {"name": "r²SCAN+rVV10 by independent particles, moved to HSE06's gap, without excitons, local fields, phonons or spin–orbit coupling", "program": "dft", "known_error": "We have no test on magnets, and in our tests on 54 other crystals with direct gaps over 1.2 eV, it missed the refractive index measured below the gap by 3% on average."}, "notes": ["Local fields, which are strong in an O–O pair, would lower the index most along its bond, and can halve the birefringence.", "The onsets share the error of HSE06's gap. We have no test on such magnets, and in our tests on 44 magnetic insulators of 3d metals HSE06 missed the measured gap by 0.7 eV on average.", "The remaining notes are on the crystal's structure and ground state.", "Without a U, the gap in r²SCAN+rVV10 of a compound with moments on an open d shell can be several times too narrow.", "r²SCAN+rVV10 can choose the wrong magnetic order, or give one to a crystal that really has none."], "caution": "Some of these results are doubtful; see the notes after them.", "values": {"refractive_index_at_long_wavelengths": 1.74, "electronic_permittivity": 3.01, "refractive_index_at_589_nm": 1.91, "refractive_index_at_589_nm_by_polarisation": {"at 14° from a": 1.61, "along b": 1.81, "at 10° from c": 2.24}, "birefringence_at_long_wavelengths": 0.433, "birefringence_at_589_nm": 0.639, "abbe_number": null, "onset_of_direct_absorption_at_1_per_μm_eV": 2.55, "onset_above_band_gap_eV": 0.03, "onset_of_direct_absorption_at_10_per_μm_eV": 2.62, "direct_absorption_at_589_nm_per_μm": 0, "efficiency_of_an_ideal_solar_cell_0.5_μm_thick_by_direct_absorption_percent": 11.6}, "structure": {"cell": {"a": 11.912, "b": 3.811, "c": 5.795, "beta": 93.15}, "sites": [["Ag", "4c", 0.2489, 0, 0.2465], ["O", "4c", 0.0012, 0.3937, 0.3962], ["F", "4c", 0.1693, 0.5892, 0.0597], ["F", "4c", 0.1748, 0.9049, 0.5604]], "relaxed_in": "r²SCAN+rVV10", "starting_structure": "a calculated one from the Alexandria database"}, "ground_state": {"method": "r²SCAN+rVV10", "program": "dft", "energy_above_hull_meV_per_atom": 79, "magnetic_order": "antiferromagnetic"}, "notes_on_the_results": {"notes": ["Every transition is moved up by 1.64 eV, which makes the least direct gap 2.52 eV, as in HSE06. That is also its band gap, to within 0.02 eV.", "The transition across r²SCAN+rVV10's least direct gap is forbidden or nearly so: its Kane energy 2|p|²/m is under 0.01 eV. No transition at that point up to 3.0 eV higher has a mean Kane energy of 1 eV.", "The polarisations' onsets lie close together: their spread, from where one reaches 1 per μm to where all do, is 0.05 eV.", "Up to 10 eV, the mean ε₂, smoothed by 0.1 eV, has peaks of 2.9 at 2.7 eV, 2.3 at 4.5 eV, 1.7 at 5.7 eV and 1.9 at 9.4 eV.", "The mean index rises by 0.5235 from 656 to 486 nm, for an Abbe number of 1.7, which doesn't count, since the crystal absorbs at or near those wavelengths.", "Sunlight (AM1.5G) offers 6.0 mA/cm² above the band gap of 2.51 eV, of which a film 500 nm thick on a mirror, with no reflection at its front, absorbs 5.7. With only the radiative loss of a perfect absorber with that gap, a film's efficiency would be 11.6%. That is as uncertain as the absorption near the edge.", "The shift exceeds the gap that it corrects, so the strength of the absorption near the edge is uncertain. Where that absorption is strong, the index is uncertain too, even at long wavelengths. In a magnet one shift for all transitions is crude, and those within an ion's own shell, which colour many such crystals, are missing. Local fields would lower the index and the absorption most for light polarised perpendicular to its layers. In our tests on four layered semiconductors, that index less the one within the layers was 0.2 to 0.6 too high, so a large birefringence may be half the real one, and a small one many times too small or of the wrong sign.", "The remaining notes are on the crystal's structure and ground state.", "The crystal's relaxation began in space group P1 with 8 atoms in the primitive cell, and ended within 0.03 Å of the higher symmetry of space group C2."]}, "run_times": {"this_property": ["HSE06 single point with band energies (16 atoms, 36 k-points, bands at 5 k-points, spin-polarised): 86 s on 16 vCPUs (AMD EPYC).", "r²SCAN+rVV10 single point with independent-particle optics, 2 runs (16 atoms, 180 k-points, spin-polarised): 59 s (1 k-point for the optics, 22 empty bands) and 34 min (54 empty bands, k·p interpolation between the k-points) on 16 vCPUs (AMD EPYC).", "Together these used 9.8 vCPU-hours."]}}